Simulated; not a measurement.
{"subject": "AlSb with Se on 1.56% of the Sb sites (2.7×10²⁰ cm⁻³)", "series": ["Dopants on 1.56% of the Sb sites of AlSb (2.7×10²⁰ cm⁻³)", "Se on Sb in AlSb"], "host": {"name": "AlSb", "space_group": "F-43m", "conventional_vectors_ang": {"a": [6.158, 0.0, 0.0], "b": [0.0, 0.0, 6.158], "c": [0.0, -6.158, 0.0]}, "about": "Its lattice was relaxed beforehand in our DFT code, with r²SCAN+rVV10.", "conduction_edge_at": "0.88 of the way from Γ to X", "valence_edge_at": "Γ"}, "cell": {"about": "One neutral dopant in a periodic cell with the undoped lattice, so the dopants form an ordered array, all of them substitutional, with no pairs, clusters or compensating defects. It doesn't show whether so much can be dissolved, or how much of it would be active in a real sample. In particular, one neutral dopant can't form a negative DX centre by taking another's electron.", "formula": "Al64Sb63Se", "nearest_dopants_apart_ang": 17.4, "vectors_ang": [[0.0, 12.316, 12.316], [12.316, 0.0, 12.316], [12.316, 12.316, 0.0]]}, "structure": {"method": "r²SCAN in VASP 6.6.1 (our patched build), on a k-mesh of 3×3×3, through Γ, with our own optimiser. PBEsol first relaxed 6 starts with no symmetry in a cell of 64 atoms: the dopant on its site, with its neighbours moved out or in, with a bond broken in either of two ways, and shaken. r²SCAN then relaxed the lowest few there, each with the symmetry that it nearly had, and the best once more with no symmetry and a bond stretched. The lowest, and up to three others that might be lower at this concentration, were then relaxed in this cell. A form with less symmetry is taken only if it's lower by about 0.03 eV. In r²SCAN, a dopant whose valence differs from the replaced atom's began with a moment, and unless one is given lost it, or was lower without it. A hybrid's own relaxation, which wasn't run, might trap a carrier that this leaves free.", "site": "Sb site, beside 4 Al", "point_group": "-43m", "keeps_the_site's_symmetry": true, "dopant's_move_ang": 0.0, "bonds_ang": ["Al 2.613", "Al 2.613", "Al 2.613", "Al 2.613"], "the_replaced_atom's_bonds_ang": ["Al 2.667", "Al 2.667", "Al 2.667", "Al 2.667"], "atoms_near_the_dopant_ang": ["Se 0.000 0.000 0.000", "Al -1.508 1.508 1.508", "Al -1.508 -1.508 -1.508", "Al 1.508 1.508 -1.509", "Al 1.508 -1.508 1.508"]}, "lattice_strain": {"method": "r²SCAN in VASP 6.6.1 (our patched build): the doped cell's stress, less the undoped cell's and corrected for the plane waves' cutoff and the forces left on its atoms, over the host's stiffness. This is the strain that would free the cell, to first order, averaged over the dopant's orientations. It includes the free carriers' own effect. The bands below are at the undoped lattice, and the gap's further change is the undoped host's under this strain, in r²SCAN.", "known_error": "Against measured lattices, for 17 dopants in Si, Ge, diamond, GaAs, GaSb and two oxides, the median error in the strain over the dopants' density was 0.25 Å³, or 9%, with every sign right, which passed our check. In those oxides, Nb's in SrTiO₃ was 1% too large, and Sn's in In₂O₃ 37% too small. It has no layered host.", "mean_linear_strain_percent": -0.089, "linear_strain_over_the_dopants'_density_ang3": -3.32, "gap's_further_change_eV": -0.004}, "bands": {"method": "Each method is a self-consistent run in VASP 6.6.1 (our patched build) on the structure above, with a Gaussian smearing of 0.08 eV and no spin–orbit coupling. Our own script unfolds its orbitals by projecting them on the host's Bloch states. A doped cell's band edge is where most of the weight of the host's edge state has gone, so the dopant's own states may lie in the gap beyond it. Where the dopant splits degenerate states, an edge or valley is the mean of those that fold onto one k-point of the cell. Changes are from the same cell with no dopant, and an edge's own shift is against the mean potential at the cores of the host's atoms beyond the dopant's neighbours. A share on an atom is that of the weight within all the atoms' spheres. Carriers count as free where over half of their orbital (or 35%, if that gives a whole number of them) lies on the host's few states nearest the edge, or nearly all on its nearest dozen, and the edge itself holds some. Two filled orbitals that share one such state evenly count as one. The plane waves reach 330 eV, with the PAW files Al_GW, Sb_GW and Se_GW.", "known_error": "Which of a dopant's carriers are bound, and its own levels, weren't checked against measurements, and one dopant in a cell can't be a mixture of charge states. Mo on 6.25% of In₂O₃'s In sites has no free electrons here in HSE06, though measured Mo-doped films have 2 to 5×10²⁰ cm⁻³. In our tests on F in ZnO and Al in Si, a cutoff of 620 eV with finer grids moved the meta-GGAs' change of gap, Fermi level and mass by at most 1%. For Al in 54 atoms of Si, a finer k-mesh moved HSE06's by 3%, 1% and under 1%. The array's shape matters. For 147 dopants in two shapes of cell, scaled to one concentration, r²SCAN's change of gap differed by a median of 0.012 eV (28% of it), and for one in ten by over 0.04 eV, or more than its own size.", "r²SCAN, a meta-GGA": {"k_mesh": "5×5×5, through Γ", "spin": "It was run without spin.", "outcome": "The dopant mixes so strongly with the host's conduction band that its electrons are neither clearly free nor clearly bound, so they are given no number, Fermi level or mass.", "undoped_gap_eV": 1.469, "conduction_edge": {"note": "It isn't well defined, since the dopant spreads its weight over levels that lie well apart.", "split_between": [{"shift_eV": -0.091, "weight_percent": 51}, {"shift_eV": 0.064, "weight_percent": 48}]}, "valence_edge": {"shift_eV": -0.023, "weight_kept_percent": 98, "on_the_dopant_percent": 0.3}, "next_valleys": [{"band": "conduction", "at": "L", "from_the_edge_when_undoped_eV": 0.229, "change_eV": null}, {"band": "conduction", "at": "Γ", "from_the_edge_when_undoped_eV": 0.626, "change_eV": null}]}, "TASK, a meta-GGA made for band gaps": {"k_mesh": "5×5×5, through Γ", "spin": "It was run without spin.", "outcome": "The dopant mixes so strongly with the host's conduction band that its electrons are neither clearly free nor clearly bound, so they are given no number, Fermi level or mass.", "undoped_gap_eV": 2.083, "conduction_edge": {"note": "It isn't well defined, since the dopant spreads its weight over levels that lie well apart.", "split_between": [{"shift_eV": -0.107, "weight_percent": 54}, {"shift_eV": 0.071, "weight_percent": 44}]}, "valence_edge": {"shift_eV": -0.023, "weight_kept_percent": 98, "on_the_dopant_percent": 0.3}, "next_valleys": [{"band": "conduction", "at": "L", "from_the_edge_when_undoped_eV": 0.373, "change_eV": null}, {"band": "conduction", "at": "Γ", "from_the_edge_when_undoped_eV": 0.956, "change_eV": null}]}, "LAK, a meta-GGA made for gaps and bonding": {"k_mesh": "5×5×5, through Γ", "spin": "It was run without spin.", "outcome": "The dopant mixes so strongly with the host's conduction band that its electrons are neither clearly free nor clearly bound, so they are given no number, Fermi level or mass.", "undoped_gap_eV": 1.645, "conduction_edge": {"note": "It isn't well defined, since the dopant spreads its weight over levels that lie well apart.", "split_between": [{"shift_eV": -0.094, "weight_percent": 47}, {"shift_eV": 0.058, "weight_percent": 51}]}, "valence_edge": {"shift_eV": -0.024, "weight_kept_percent": 98, "on_the_dopant_percent": 0.3}, "next_valleys": [{"band": "conduction", "at": "L", "from_the_edge_when_undoped_eV": 0.216, "change_eV": null}, {"band": "conduction", "at": "Γ", "from_the_edge_when_undoped_eV": 0.706, "change_eV": null}]}, "no_result": {"HSE06": "It wasn't run in this cell."}}, "run_times": ["PBEsol relaxation of a doped cell in VASP, 6 runs (64 atoms): 170 to 310 s each on 8 vCPUs (AMD EPYC).", "r²SCAN relaxation of a doped cell in VASP (64 atoms): 452 s on 16 vCPUs (Intel Xeon).", "r²SCAN relaxation of a doped cell in VASP, 2 runs (64 to 128 atoms): 1,145 to 1,410 s each on 32 vCPUs (AMD EPYC).", "r²SCAN bands of the doped cell in VASP (128 atoms): 3,248 s on 32 vCPUs (AMD EPYC).", "r²SCAN stress of the doped cell in VASP (128 atoms): 5,189 s on 32 vCPUs (AMD EPYC).", "r²SCAN stress of the undoped cell in VASP (128 atoms): 3,010 s on 32 vCPUs (AMD EPYC).", "r²SCAN bands of the undoped cell in VASP (128 atoms): 2,208 s on 32 vCPUs (AMD EPYC).", "r²SCAN bands of the undoped cell with carriers in a uniform background in VASP (128 atoms): 3,720 s on 32 vCPUs (AMD EPYC).", "TASK bands of the doped cell in VASP (128 atoms): 2,973 s on 32 vCPUs (AMD EPYC).", "TASK bands of the undoped cell in VASP (128 atoms): 3,185 s on 32 vCPUs (AMD EPYC).", "TASK bands of the undoped cell with carriers in a uniform background in VASP (128 atoms): 2,694 s on 32 vCPUs (Intel Xeon).", "LAK bands of the doped cell in VASP (128 atoms): 2,422 s on 32 vCPUs (Intel Xeon).", "LAK bands of the undoped cell in VASP (128 atoms): 3,202 s on 32 vCPUs (AMD EPYC).", "LAK bands of the undoped cell with carriers in a uniform background in VASP (128 atoms): 1,986 s on 32 vCPUs (Intel Xeon)."]}